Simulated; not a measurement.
{"formula": "Cs2Tl2PtO6", "space_group": "C2/m", "property": "relaxed structure and formation energy", "method": {"name": "r²SCAN", "program": "dft", "known_error": "On oxides and halides in our tests, it missed measured formation enthalpies by 0.07 eV per atom and volumes by 1% on average. Its competing phases and elements may have used any of our builds. Put on one zero, their energies agreed within 0.13 meV per atom in nine of ten, but about one magnetic run in fifty ended in another state."}, "notes": ["A learned potential took the relaxation's first steps, and DFT finished it. No distortion of lower symmetry was looked for, except any that an order of spins or orbitals brings, so the crystal may be unstable against one.", "The values with spin–orbit coupling rest on a further run, with no atom moved. All the others leave it out.", "The hull is built from a list of measured and predicted phases of these elements, in the same method. Most of those were relaxed by a learned potential and then loosely by DFT, which in a few left the potential's cell as it was.", "In our tests the cohesive energies of 22 transition metals missed by 0.4 eV per atom on average, and a compound carries its elements' errors in proportion.", "Without spin–orbit coupling, which lowers free atoms of Tl, Pb, Bi and Po, the cohesive energy is too high.", "A label such as O1 counts that element's sites, in the structure's order.", "The formation energy is relative to bcc Cs, hcp Tl, fcc Pt and O₂ molecules.", "Our list of phases has no other structure of this formula, so none was compared.", "In our tests on compounds of Rh, Ir, Pd, Pt or Au with oxygen or a halogen, the gap in r²SCAN was typically 30 to 50% narrower than HSE06's, which may itself be too wide."], "values": {"formation_energy_eV_per_atom": -1.044, "energy_above_hull_meV_per_atom": 0, "cohesive_energy_eV_per_atom": 3.61, "band_gap_eV": 1.56, "gap_is_direct": false, "least_direct_gap_eV": 1.81, "density_g_per_cm3": 7.96, "volume_Å3_per_atom": 18.32, "magnetic_order": "none", "formation_energy_with_spin_orbit_eV_per_atom": -1.035, "band_gap_with_spin_orbit_eV": 1.48, "least_direct_gap_with_spin_orbit_eV": 1.78, "dimensions_of_bonding": 3, "is_polar": false, "nearest_neighbours_Å": {"Pt–O": 2.02, "Tl–O": 2.33, "Cs–O": 2.97}, "neighbours": {"Cs": "6 O (2 at 2.97, 2 at 2.98 and 2 at 3.16 Å)", "Tl": "6 O (2 at 2.33, 2 at 2.34 and 2 at 2.35 Å) [TlO₆ octahedron, angles 71 to 102°]", "Pt": "6 O (2 at 2.02 and 4 at 2.03 Å) [PtO₆ octahedron, angles 85 to 95°]", "O1": "1 Pt at 2.02 Å, 2 Tl at 2.33 Å and 2 Cs at 2.97 Å", "O2": "1 Pt at 2.03 Å, 2 Tl at 2.34 and 2.35 Å and 2 Cs at 2.98 and 3.16 Å"}, "shortest_distances_of_other_pairs_Å": {"Tl–Tl": 3.34, "Tl–Pt": 3.38, "Cs–Cs": 3.38, "Cs–Tl": 3.9, "Cs–Pt": 3.91}, "lowest_mixture_of_other_formulas": [{"formula": "CsTlO2", "space_group": "C2/c", "share_of_atoms": 0.474, "formation_energy_eV_per_atom": -1.075, "structure_is_from": "OQMD"}, {"formula": "Tl2Pt2O7", "space_group": "Fd-3m", "share_of_atoms": 0.348, "formation_energy_eV_per_atom": -0.852, "structure_is_from": "the Materials Project"}, {"formula": "Cs3PtO4", "space_group": "I4/mmm", "share_of_atoms": 0.127, "formation_energy_eV_per_atom": -1.209, "structure_is_from": "Alexandria"}, {"formula": "Cs4Pt3O6", "space_group": "C2/m", "share_of_atoms": 0.051, "formation_energy_eV_per_atom": -1.165, "structure_is_by_analogy": true}], "energy_above_that_mixture_meV_per_atom": -25}, "structure": {"cell": {"a": 5.912, "b": 10.099, "c": 7.042, "beta": 106.56}, "sites": [["Cs", "4g", 0, 0.1684, 0], ["Tl", "4h", 0, 0.3346, 0.5], ["Pt", "2c", 0, 0, 0.5], ["O", "4i", 0.2388, 0, 0.3438], ["O", "8j", 0.2006, 0.1474, 0.6576]], "relaxed_in": "r²SCAN", "before_relaxation": {"source": "a guess, made by putting other elements into another crystal's structure, and relaxing or resizing it with learned potentials", "space_group": "C2/m", "cell": {"a": 5.911, "b": 10.074, "c": 7.093, "beta": 106.73}, "sites": [["Cs", "4g", 0, 0.169, 0], ["Tl", "4h", 0, 0.3347, 0.5], ["Pt", "2c", 0, 0, 0.5], ["O", "4i", 0.2407, 0, 0.344], ["O", "8j", 0.2023, 0.1493, 0.6586]]}}, "notes_on_the_results": {"notes": ["Through its 6 O, Tl shares edges with 3 Tl and 3 Pt. Through its 6 O, Pt shares edges with 6 Tl. That count leaves out Cs.", "The relaxed crystal is itself among the listed phases, one built by analogy with a form of K₂Tl₂PtO₆.", "No moments survive from a start with parallel spins.", "The band gap is indirect, from the zone-boundary point k = (0, 1, 0.5) to Γ. The least direct gap lies at Γ. Here k is in the reciprocal axes of the conventional cell."]}, "run_times": {"relaxation_and_ground_state": ["The learned potential PET-MAD, first guess at the structure, which DFT may not use (11 atoms): 13 s on 4 vCPUs (AMD EPYC).", "r²SCAN single point, 3 runs (11 atoms): from 9 s (30 k-points) to 20 s (48 k-points, spin-polarised) on 4 vCPUs (Intel Xeon), summing to 45 s.", "r²SCAN relaxation (11 atoms, 48 k-points, 6 steps): 26 s on 4 vCPUs (Intel Xeon).", "r²SCAN single point with band energies (11 atoms, 48 k-points, bands at 98 k-points): 7 s on 16 vCPUs (AMD EPYC).", "r²SCAN single point with band energies (11 atoms, 48 k-points, bands at 33 k-points): 15 s on 4 vCPUs (Intel Xeon).", "r²SCAN+SOC single point with band energies (11 atoms, 30 k-points, bands at 10 k-points): 7 s on 16 vCPUs (Intel Xeon).", "Together these used 10 vCPU-minutes."]}}